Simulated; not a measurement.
{"formula": "AlI2Cl", "space_group": "Cm", "property": "refractive index and optical absorption", "method": {"name": "r²SCAN+rVV10 by independent particles, moved to HSE06's gap, without excitons, local fields, phonons or spin–orbit coupling", "program": "dft", "known_error": "In our tests on 54 crystals with direct gaps over 1.2 eV, it missed the refractive index measured below the gap by 3% on average, while Abbe numbers were about a quarter too high, and absorption near the edge was often only half the measured."}, "notes": ["Local fields would lower the index and the absorption most for light polarised perpendicular to its chains. If p, d or f levels of I form a band edge, spin–orbit coupling mixes them, which can brighten a weak or forbidden transition, though not one that parity forbids, and can shrink the spread between polarisations.", "The onsets share the error of HSE06's gap. In our tests on 150 semiconductors to which it gave 1 to 4 eV, HSE06 missed the measured gap by 0.3 eV on average, and was up to about 1 eV too narrow in ionic ones.", "Coordinates of k are in the reciprocal axes of the conventional cell.", "The remaining notes are on the crystal's structure and ground state.", "The gap of a halide in r²SCAN+rVV10 is typically 25 to 35% too narrow, by our tests."], "caution": "Some of these results are doubtful; see the notes after them.", "values": {"refractive_index_at_long_wavelengths": 1.91, "electronic_permittivity": 3.64, "refractive_index_at_589_nm": 1.96, "refractive_index_at_589_nm_by_polarisation": {"at 50° from c": 1.9, "along b": 1.99, "at 24° from a": 2.0}, "birefringence_at_long_wavelengths": 0.091, "birefringence_at_589_nm": 0.104, "abbe_number": 24, "onset_of_direct_absorption_at_1_per_μm_eV": 4.25, "onset_above_band_gap_eV": 0.83, "onset_of_direct_absorption_at_10_per_μm_eV": 5.0, "direct_absorption_at_589_nm_per_μm": 0, "efficiency_of_an_ideal_solar_cell_0.5_μm_thick_by_direct_absorption_percent": 0.5}, "structure": {"cell": {"a": 13.761, "b": 4.05, "c": 5.896, "beta": 116.76}, "sites": [["Al", "2a", 0, 0, 0], ["I", "2a", 0.1726, 0, 0.967], ["I", "2a", 0.5007, 0, 0.2931], ["Cl", "2a", 0.853, 0, 0.6642]], "relaxed_in": "r²SCAN+rVV10", "starting_structure": "a calculated one from the Alexandria database"}, "ground_state": {"method": "r²SCAN+rVV10", "program": "dft", "energy_above_hull_meV_per_atom": 55, "magnetic_order": "none"}, "notes_on_the_results": {"notes": ["Every transition is moved up by 0.50 eV, which makes the least direct gap 3.45 eV, as in HSE06. The band gap in HSE06 is 3.41 eV, and without phonons nothing is absorbed between the two.", "The transition across r²SCAN+rVV10's least direct gap, at the zone-boundary point k = (1, 0, 0), is weak: its Kane energy 2|p|²/m is 0.03 eV, as a mean over polarisations. The first transition at that point whose mean Kane energy is 1 eV or more lies 1.88 eV higher.", "Direct absorption that is under 1 per μm, but can still matter in a thick piece, begins at the least direct gap of 3.45 eV.", "Some polarisation reaches 1 per μm at 3.49 eV, and each has done so by 4.28 eV. But they don't all reach it at once until 4.50 eV.", "Up to 10 eV, the mean ε₂, smoothed by 0.1 eV, has peaks of 2.5 at 5.6 eV, 6.9 at 6.3 eV and 6.8 at 8.5 eV.", "Spin–orbit coupling, which is left out, narrows the least direct gap by 0.10 eV, and may move the onsets by as much."]}, "run_times": {"this_property": ["HSE06 single point with band energies (4 atoms, 72 k-points, bands at 1 k-point): 10 s on 16 vCPUs (Intel Xeon).", "r²SCAN+rVV10 single point with independent-particle optics (4 atoms, 135 k-points, 48 bands, k·p interpolation between the k-points): 45 s on 4 vCPUs (Intel Xeon).", "r²SCAN+rVV10 single point with independent-particle optics (4 atoms, 135 k-points, 1 k-point for the optics, 11 empty bands): 35 s on 4 vCPUs (Intel Xeon).", "Together these used 8.0 vCPU-minutes."]}}